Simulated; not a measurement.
{"formula": "RuGa2", "space_group": "Fddd", "property": "relaxed structure and formation energy", "method": {"name": "r²SCAN", "program": "dft", "known_error": "On alloys and other crystals with few anions or none in our tests, it missed measured formation enthalpies by 0.05 eV per atom and volumes by 1.5% on average."}, "notes": ["A learned potential took the relaxation's first steps, and DFT finished it. No distortion of lower symmetry was looked for, except any that an order of spins or orbitals brings, so the crystal may be unstable against one.", "The hull is built from a list of measured and predicted phases of these elements, in the same method. Most of those were relaxed by a learned potential and then loosely by DFT, which in a few left the potential's cell as it was.", "In our tests the cohesive energies of 22 transition metals missed by 0.4 eV per atom on average, and a compound carries its elements' errors in proportion.", "The formation energy is relative to hcp Ru and α-Ga.", "In an intermetallic compound, boride, carbide or silicide of a transition metal, the gap in r²SCAN can be too wide as well as too narrow."], "caution": "Some of these results are doubtful; see the notes after them.", "structure": {"origin_choice": 2, "cell": {"a": 4.727, "b": 8.186, "c": 8.681}, "sites": [["Ru", "8a", 0.125, 0.125, 0.125], ["Ga", "16f", 0.125, 0.4554, 0.125]], "relaxed_in": "r²SCAN", "before_relaxation": {"source": "a calculated one from the Materials Project", "space_group": "Fddd", "origin_choice": 2, "cell": {"a": 4.727, "b": 8.189, "c": 8.69}, "sites": [["Ru", "8a", 0.125, 0.125, 0.125], ["Ga", "16f", 0.125, 0.4559, 0.125]]}}, "values": {"formation_energy_eV_per_atom": -0.439, "energy_above_hull_meV_per_atom": 0, "cohesive_energy_eV_per_atom": 4.43, "band_gap_eV": 0.27, "gap_is_direct": false, "least_direct_gap_eV": 1.13, "density_g_per_cm3": 9.51, "volume_Å3_per_atom": 14.0, "magnetic_order": "none", "dimensions_of_bonding": 3, "is_polar": false, "nearest_neighbours_Å": {"Ru–Ga": 2.56}, "neighbours": {"Ru": "10 Ga (4 at 2.56, 2 at 2.71 and 4 at 2.74 Å) and 4 Ru at 3.21 Å", "Ga": "5 Ru (2 at 2.56, 1 at 2.71 and 2 at 2.74 Å) and 5 Ga (2 at 2.58, 2 at 2.71 and 1 at 2.78 Å)"}, "lowest_mixture_of_other_formulas": [{"formula": "RuGa3", "space_group": "P4_2/mnm", "share_of_atoms": 0.667, "formation_energy_eV_per_atom": -0.398, "structure_is_from": "the Materials Project"}, {"formula": "RuGa", "space_group": "Pm-3m", "share_of_atoms": 0.333, "formation_energy_eV_per_atom": -0.325, "structure_is_from": "the Materials Project"}], "energy_above_that_mixture_meV_per_atom": -66}, "measured": ["The measured enthalpy of formation is −0.425 ± 0.017 eV per atom, by direct synthesis calorimetry, taken here to be of the form with space group Fddd (Meschel and Kleppa, Journal of Alloys and Compounds, 2000).", "The measured band gap is 0.36 eV, above 500 K, from the activation of resistivity, on a polycrystal, taken here to be of the form with space group Fddd (Takagiwa et al., Materials Transactions, 2010).", "The measured thermal conductivity of the lattice is about 7 W/(m K), at 95% of full density, at room temperature, by the laser flash method, on a polycrystal (Takagiwa et al., Materials Transactions, 2010).", "A measured enthalpy of formation is usually for about 298 K, and from the elements in their standard states. It includes zero-point motion and the heat that the compound and its elements take up from 0 K, which a calculated formation energy leaves out.", "A measured gap includes the effects of vibrations and of spin–orbit coupling, which usually narrow it, and an optical one is lower again by the exciton's binding. Where the gap is indirect, a value that isn't said to be direct or indirect may be the lowest direct gap.", "Measured: band gap 0.42 eV.", "Measured: formation enthalpy -123 kJ/mol, or -0.4249 eV/atom (powder, high-temperature direct synthesis calorimetry).", "Measured: formation enthalpy -123 kJ/mol (give or take 0.017, by direct synthesis calorimetry).", "Measured: formation enthalpy -123 kJ/mol, or -0.425 eV per atom (give or take 0.017, by direct synthesis calorimetry).", "Measured: optical gap 0.85 eV (300 K, direct).", "Measured: optical gap 0.85 eV (298 K)."], "notes_on_the_results": {"notes": ["With a gap as narrow as this crystal's, r²SCAN can put the wrong valley lowest, as it does in Ge.", "Learned potentials relaxed some other structures of this formula and put them higher, and DFT didn't calculate them. The nearest is in space group I4/mmm, and is estimated to lie about 60 meV per atom higher.", "The relaxed crystal is itself among the listed phases, one from the Materials Project, and the Materials Project or the COD lists a sample in its space group.", "No moments survive from a start with parallel spins.", "The band gap is indirect, from Γ to a point near k = (0.67, 0, 0). The least direct gap lies at a point near k = (0, 0, 0.56). Here k is in the reciprocal axes of the conventional cell."]}, "run_times": {"relaxation_and_ground_state": ["r²SCAN single point, 4 runs (6 atoms): from 2 s (135 k-points, light settings) to 7 s (5×5×5 k-mesh, spin-polarised) on 4 vCPUs (AMD EPYC), summing to 16 s.", "r²SCAN relaxation (6 atoms, 6×6×6 k-mesh, 4 steps): 8 s on 4 vCPUs (AMD EPYC).", "r²SCAN single point with band energies, 3 runs (6 atoms, 256 k-points): from 3 s (bands at 15 k-points) to 9 s (bands at 259 k-points) on 4 vCPUs (AMD EPYC), summing to 16 s.", "Together these used 2.7 vCPU-minutes."]}}